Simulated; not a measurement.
{"formula": "Y2UO6", "space_group": "Immm", "property": "effective masses", "method": {"name": "r²SCAN without spin–orbit coupling or phonons, as the bare bands' conductivity masses, averaged over each edge's carriers at 300 K", "program": "The DFT code and BoltzTraP2 26.3.1"}, "notes": ["A carrier's mass is the harmonic mean over directions.", "The distance to the next band is the least at one k-point, among the states within 0.1 eV of the edge.", "Values are capped at 50 mₑ. A heavier mass is only rough, and the interpolation's noise can make it far too light.", "In reality an actinide's 5f bands are much changed by spin–orbit coupling and by correlation, which are left out, so the figures for any edge that is made of them are only a rough guide.", "Coordinates of k are in the reciprocal axes of the conventional cell.", "The remaining notes are on the crystal's structure and ground state.", "Where empty 5f levels set the gap, that in r²SCAN can be far narrower than a hybrid functional's, and we haven't tested it against measurement."], "caution": "Some of these results are doubtful; see the notes after them.", "structure": {"cell": {"a": 3.818, "b": 5.324, "c": 11.053}, "sites": [["Y", "4i", 0, 0, 0.3335], ["U", "2a", 0, 0, 0], ["O", "4h", 0, 0.2672, 0.5], ["O", "8l", 0, 0.241, 0.1563]], "relaxed_in": "r²SCAN", "starting_structure": "a calculated one from the Alexandria database"}, "values": {"electron_mass_mₑ": 3.7, "electron_masses_by_direction_mₑ": {"along a": 1.3, "along b": 26, "along c": "over 50"}, "electron_density_of_states_mass_mₑ": 10, "effective_density_of_conduction_states_at_300_K_per_cm3": 8.1e+20, "conduction_bottom_at": "zone-boundary point k = (0.5, 0, 0.5)", "distance_to_the_next_conduction_band_eV": 0.39, "hole_mass_mₑ": 1.5, "hole_masses_by_direction_mₑ": {"along a": 1.0, "along b": 1.8, "along c": 2.2}, "hole_density_of_states_mass_mₑ": 2.5, "effective_density_of_valence_states_at_300_K_per_cm3": 9.8e+19, "valence_top_at": "near k = (0.38, 0, 0)", "distance_to_the_next_valence_band_eV": 0.46}, "ground_state": {"method": "r²SCAN", "program": "dft", "energy_above_hull_meV_per_atom": 0, "magnetic_order": "none"}, "notes_on_the_results": {"notes": ["Electrons, whose edge lies at the zone-boundary point k = (0.5, 0, 0.5): 1.30 mₑ along a, 25.8 along b and 1700 along c, with a harmonic mean of 3.71. Their density-of-states mass, with all bands and valleys, is 10.2 mₑ. At the edge's own wavevector, the next band lies 0.52 eV higher. Among the states within 0.1 eV of the edge, that vertical distance falls to about 0.39 eV."], "on_the_method": {"known_error": "We have no test on bands as narrow as its electrons', whose masses depend strongly on the functional, and whose real carriers often hop as small polarons."}}, "run_times": {"this_property": ["r²SCAN single point with band energies, 2 runs (9 atoms, 72 k-points): 6 s (bands at 1 k-point) and 11 s (bands at 93 k-points) on 4 vCPUs.", "r²SCAN single point with band energies, 4 runs (9 atoms, 72 k-points): from 5 s (bands at 248 k-points) to 9 s (bands at 320 k-points) on 16 vCPUs (AMD EPYC), summing to 28 s.", "BoltzTraP2, band interpolation and Boltzmann transport (9 atoms, 4 bands, 581 irreducible k-points): 12 s on 4 vCPUs (AMD EPYC).", "Together these used 9.4 vCPU-minutes."]}}